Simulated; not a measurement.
{"formula": "CaMgSi", "space_group": "Pnma", "property": "sound speeds, the Debye temperature, and rough estimates of the thermal conductivity", "method": {"name": "Christoffel's equation for sound, starting from the crystal as relaxed in r²SCAN+D4", "program": "dft", "run_in": "r²SCAN+D4", "by_quantity": ["Debye temperature, longitudinal speed of sound, transverse speed of sound: r²SCAN+D4, from the elastic constants"], "in_general": "The elastic constants, from strained cells in the ground state's own method, give the speeds and the Debye temperature. Cahill's model gives the conductivity of a glass, and Slack's formula a rough one for the crystal, with no scattering calculated and the anharmonicity guessed from Poisson's ratio. In our test on 51 measured crystals, with r²SCAN's elastic constants, Slack's was typically off by a factor of 2.6, either way. The ground state's own program gives the stresses. Our own scripts fit the elastic constants to them, and apply the published formulas."}, "structure": {"cell": {"a": 7.453, "b": 4.417, "c": 8.246}, "sites": [["Ca", "4c", 0.0187, 0.25, 0.1813], ["Mg", "4c", 0.1438, 0.25, 0.5641], ["Si", "4c", 0.271, 0.25, 0.8862]], "relaxed_in": "r²SCAN+D4", "starting_structure": "a measured one from the Crystallography Open Database"}, "values": {"longitudinal_sound_speed_of_a_polycrystal_in_km/s": 7.11, "shear_sound_speed_of_a_polycrystal_in_km/s": 4.46, "Debye_mean_of_the_sound_speeds_in_km/s": 4.9, "highest_sound_speed_in_any_direction_in_km/s": 7.56, "lowest_sound_speed_in_any_direction_in_km/s": 3.91, "acoustic_impedance_of_a_polycrystal_in_MRayl": 16.1, "Debye_temperature_from_the_elastic_constants_in_K": 515, "least_lattice_thermal_conductivity_at_300_K_by_Cahill's_model_in_W/(m_K)": 0.95, "lattice_thermal_conductivity_at_300_K_by_Slack's_formula_in_W/(m_K)": 17.7}, "notes_on_the_results": {"notes": ["Sound, from the elastic constants by the DFT code's r²SCAN+D4: in a polycrystal 7.11 km/s lengthwise and 4.46 in shear, from a bulk modulus of 54.3 GPa, a shear modulus of 45.0 GPa and a density of 2.26 g/cm³. Its acoustic impedance is 16.1 MRayl.", "The three waves' speeds in km/s are 7.21, 4.53 and 4.33 along a; 7.32, 4.91 and 4.53 along b; 6.45, 4.91 and 4.33 along c. Over all directions they range from 3.91 to 7.56.", "Debye temperature: 515 K, from a mean speed of 4.90 km/s, which is over the single crystal's directions and weights the slowest waves most.", "Cahill's model gives 0.95 W/(m K) at 300 K for the conductivity that its lattice would have as a glass, which is roughly the least that it could have.", "Slack's formula gives 18 W/(m K) at 300 K, for 12 atoms in the primitive cell and a Grüneisen parameter of 1.20, which is only guessed from Poisson's ratio, 0.18. No scattering of phonons was calculated.", "A scan of these strained cells with the program dftd4 found no sharp step in D4."]}, "run_times": {"this_calculation": ["r²SCAN+D4 relaxation in a fixed cell for the elastic constants, 7 runs (12 atoms, 1,215 k-points): from 28 s (2 steps) to 3.0 min (4 steps) on 16 vCPUs, summing to 11 min.", "dftd4, D4 dispersion coefficients under strain (12 atoms): 2 s on 4 vCPUs (Intel Xeon).", "Together these used 3.0 vCPU-hours."]}}